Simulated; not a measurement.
{"formula": "Mn5Ru6Ge", "space_group": "Cmmm", "property": "plasma frequency and Fermi velocity", "method": {"name": "r²SCAN", "program": "The DFT code and BoltzTraP2 26.3.1", "known_error": "In our tests on 28 metals, its plasma frequencies missed the measured ones by 13% in the median and were mostly too high, most of all in the magnets Fe and FeSn, at 1.7 and 2.6 times the measured."}, "notes": ["BoltzTraP2 interpolated the bands from 1530 irreducible k-points. The sums over the Fermi surface are at 300 K, without spin–orbit coupling. The plasma frequency is Drude's, unscreened. All electrons are taken to have one mean free path λ, which isn't calculated. Correlations that make electrons heavier are left out.", "These are the figures of the magnetic order that is given, and can change much with that order.", "The remaining notes are on the crystal's structure and ground state.", "r²SCAN can give a metal moments that are too large, or that the real one lacks, and can choose the wrong order.", "r²SCAN's large moments on Mn made several metals' volumes over 5% too large in our tests."], "structure": {"cell": {"a": 4.233, "b": 12.693, "c": 5.981}, "sites": [["Mn", "2a", 0, 0, 0], ["Mn", "4i", 0, 0.3323, 0], ["Mn", "4j", 0, 0.3318, 0.5], ["Ru", "4l", 0, 0.5, 0.2499], ["Ru", "8n", 0, 0.1657, 0.25], ["Ge", "2d", 0, 0, 0.5]], "relaxed_in": "r²SCAN", "starting_structure": "a calculated one from the Alexandria database"}, "values": {"plasma_frequency_eV": 3.14, "rms_fermi_velocity_1e5_m_per_s": 3.31, "resistivity_times_mean_free_path_1e-16_ohm_m2": 17.9, "lowest_plasma_frequency_eV": 3.02, "highest_plasma_frequency_eV": 3.23, "resistivity_times_mean_free_path_along_best_axis_1e-16_ohm_m2": 16.4, "resistivity_times_mean_free_path_along_worst_axis_1e-16_ohm_m2": 19.8, "spin_polarisation_of_current_percent": 50}, "ground_state": {"method": "r²SCAN", "program": "dft", "energy_above_hull_meV_per_atom": 4, "magnetic_order": "ferromagnetic"}, "notes_on_the_results": {"notes": ["The plasma frequency is 3.23 eV along c, 3.17 along a and 3.02 along b, with a root mean square of 3.14.", "The resistivity times λ is 16.4 × 10⁻¹⁶ Ω m² along c, 18.0 along a and 19.8 along b, with a harmonic mean of 17.9.", "The mean plasma frequency is 2.72 eV for the majority spin and 1.57 eV for the minority spin, which add in squares. In these sums the two spins have 0.38 and 0.08 states per eV and atom, with root-mean-square velocities of 3.15 and 4.02 × 10⁵ m/s. With one relaxation time, the current's spin polarisation is 50%, in favour of the majority spin."]}, "run_times": {"this_property": ["r²SCAN single point with band energies, 12 runs (12 atoms, 540 k-points, spin-polarised): from 29 s (bands at 302 k-points) to 78 s (bands at 320 k-points) on 16 vCPUs (Intel Xeon), summing to 9.7 min.", "BoltzTraP2, band interpolation and Boltzmann transport, 4 runs (12 atoms): from 4 s (15 bands, 99 irreducible k-points) to 18 s (16 bands, 1,530 irreducible k-points) on 4 vCPUs (AMD EPYC), summing to 34 s.", "Together these used 2.6 vCPU-hours."]}}